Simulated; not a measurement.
{"formula": "Sr2Sb2S5", "space_group": "P2_1/c", "property": "electric field gradients and quadrupole couplings", "method": {"name": "r²SCAN+rVV10", "program": "dft", "known_error": "In our tests on 74 crystals, 83 quadrupole couplings of various elements lay typically 10% from the measured ones, and within 25% four times in five, though small ones can be far off."}, "notes": ["The gradients are for atoms at rest. Vzz is the tensor's principal value of largest size. A coupling is the size of eQVzz/h, for the isotope's tabulated quadrupole moment Q (Stone, IAEA, INDC(NDS)-0833, 2021). A site's number counts its element's sites in the structure's order.", "Spin–orbit coupling is left out, which can move the gradients at and beside Sb. In our tests it moved some heavy elements' by next to nothing, and Bi's in Bi₂Se₃ by over half.", "The remaining notes are on the crystal's structure and ground state.", "The gap in r²SCAN+rVV10 is typically 20 to 30% too narrow, by our tests."], "values": {"sites": {"Sr1": {"Vzz_1e21_V_per_m2": 3.63, "asymmetry": 0.35, "isotope": "87Sr", "quadrupole_coupling_size_MHz": 26.8, "highest_NQR_line_MHz": 4.42}, "Sr2": {"Vzz_1e21_V_per_m2": -3.42, "asymmetry": 0.34, "isotope": "87Sr", "quadrupole_coupling_size_MHz": 25.2, "highest_NQR_line_MHz": 4.16}, "Sb1": {"Vzz_1e21_V_per_m2": -24.3, "asymmetry": 0.06, "Vzz_axis": "at 59° to its shortest bond (to S)", "isotope": "121Sb", "quadrupole_coupling_size_MHz": 319, "highest_NQR_line_MHz": 95.7}, "Sb2": {"Vzz_1e21_V_per_m2": -26.0, "asymmetry": 0.42, "Vzz_axis": "at 34° to its shortest bond (to S)", "isotope": "121Sb", "quadrupole_coupling_size_MHz": 341, "highest_NQR_line_MHz": 99.0}, "S1": {"Vzz_1e21_V_per_m2": 13.5, "asymmetry": 0.01, "isotope": "33S", "quadrupole_coupling_size_MHz": 22.7, "highest_NQR_line_MHz": 11.4}, "S2": {"Vzz_1e21_V_per_m2": 14.2, "asymmetry": 0.02, "isotope": "33S", "quadrupole_coupling_size_MHz": 23.8, "highest_NQR_line_MHz": 11.9}, "S3": {"Vzz_1e21_V_per_m2": 12.0, "asymmetry": 0.5, "isotope": "33S", "quadrupole_coupling_size_MHz": 20.2, "highest_NQR_line_MHz": 10.5}, "S4": {"Vzz_1e21_V_per_m2": 15.2, "asymmetry": 0.1, "isotope": "33S", "quadrupole_coupling_size_MHz": 25.6, "highest_NQR_line_MHz": 12.8}, "S5": {"Vzz_1e21_V_per_m2": -12.3, "asymmetry": 0.48, "isotope": "33S", "quadrupole_coupling_size_MHz": 20.6, "highest_NQR_line_MHz": 10.7}}}, "structure": {"cell": {"a": 15.493, "b": 5.901, "c": 11.742, "beta": 110.46}, "sites": [["Sr", "4e", 0.1057, 0.1983, 0.3127], ["Sr", "4e", 0.3351, 0.2208, 0.1682], ["Sb", "4e", 0.1307, 0.7478, 0.5741], ["Sb", "4e", 0.3876, 0.6497, 0.9548], ["S", "4e", 0.1011, 0.7006, 0.2652], ["S", "4e", 0.1221, 0.1668, 0.0664], ["S", "4e", 0.2991, 0.7221, 0.1581], ["S", "4e", 0.3073, 0.2089, 0.4063], ["S", "4e", 0.4998, 0.0173, 0.6479]], "relaxed_in": "r²SCAN+rVV10", "starting_structure": "a guess, made by putting other elements into another crystal's structure, and relaxing or resizing it with learned potentials"}, "ground_state": {"method": "r²SCAN+rVV10", "program": "dft", "energy_above_hull_meV_per_atom": 2, "magnetic_order": "none"}, "notes_on_the_results": {"notes": ["By Löwdin's projections, Sb1's p orbital along the axis of Vzz holds 1.01 electrons, and the two across it 0.73 each on average; Sb2's p orbital along the axis of Vzz holds 0.95 electrons, and the two across it 0.72 each on average. These counts move charge from anions to cations, so they compare only between sites with like neighbours, and to about 0.03 electron. In our tests such counts followed large changes of a gradient, but not always those of about 10%."]}, "run_times": {"this_property": ["r²SCAN+rVV10 single point with electric field gradients (36 atoms, 50 k-points): 35 s on 16 vCPUs (AMD EPYC).", "r²SCAN+rVV10 single point (36 atoms, 50 k-points): 54 s on 16 vCPUs (AMD EPYC).", "Together these used 24 vCPU-minutes."]}}